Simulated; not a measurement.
{"formula": "FeGeOSe", "space_group": "P2_12_12_1", "property": "magnetic ordering temperature, exchange couplings and magnons", "method": {"name": "r²SCAN fit to collinear orders' energies, with a classical Monte Carlo", "program": "The DFT code and UppASD 6.0.2", "known_error": "On insulators in our tests, it came within a quarter of the measured ordering temperature for 8 of 17, and was mostly too high."}, "notes": ["The couplings are from the energies of collinear orders, with the relaxed crystal held. 21 runs were made, in cells of up to 32 atoms. The k-meshes have 36 to 72 points.", "The magnons are from linear spin-wave theory without anisotropy.", "The Curie–Weiss temperature is much rougher than an ordering temperature, and can have the wrong sign where couplings compete.", "A coupling's neighbours are the number of such pairs that an atom of its first site has, on average.", "With the same couplings, quantum spins S would have mean-field and Curie–Weiss temperatures (S + 1)/S times as large as these classical ones.", "For Cr, Mn, Fe and Ni, r²SCAN's couplings are about 1.2 to 2.2 times too strong (judging by Alaei et al., arXiv:2504.15764). Classical spins order too low, which partly hides that in the temperature.", "The remaining notes are on the crystal's structure and ground state.", "r²SCAN can choose the wrong magnetic order, or give one to a crystal that really has none."], "caution": "Some of these results are doubtful; see the notes after them.", "structure": {"cell": {"a": 6.095, "b": 4.765, "c": 9.823}, "sites": [["Fe", "4a", 0.0723, 0.1856, 0.434], ["Ge", "4a", -0.003, 0.2497, 0.9019], ["O", "4a", 0.1254, 0.9238, 0.9611], ["Se", "4a", 0.22, 0.5266, 0.241]], "relaxed_in": "r²SCAN", "starting_structure": "a calculated one from the Open Quantum Materials Database"}, "values": {"neel_temperature_K": 193, "mean_field_temperature_K": 320, "curie_weiss_temperature_K": -426, "model_keeps_the_order": true, "magnon_bandwidth_meV": 46, "fastest_magnon_speed_km_per_s": 19, "slowest_magnon_speed_km_per_s": 11, "mean_spins_with_what_they_induce_μB": {"Fe": 4.0}, "chief_couplings": [{"pair": "Fe–Fe", "distance_Å": 3.37, "neighbours": 2, "spins": "opposed", "J_meV": -27.9}, {"pair": "Fe–Fe", "distance_Å": 4.42, "neighbours": 2, "spins": "opposed", "J_meV": -11.8}, {"pair": "Fe–Fe", "distance_Å": 4.77, "neighbours": 2, "spins": "parallel", "J_meV": -2.6}, {"pair": "Fe–Fe", "distance_Å": 5.31, "neighbours": 2, "spins": "opposed", "J_meV": -7.1}, {"pair": "Fe–Fe", "distance_Å": 5.65, "neighbours": 2, "spins": "parallel", "J_meV": -1.0}, {"pair": "Fe–Fe", "distance_Å": 6.15, "neighbours": 2, "spins": "parallel", "J_meV": -2.7}, {"pair": "Fe–Fe", "distance_Å": 6.53, "neighbours": 2, "spins": "parallel", "J_meV": -0.49}, {"pair": "Fe–Fe", "distance_Å": 6.78, "neighbours": 2, "spins": "opposed", "J_meV": -1.4}]}, "ground_state": {"method": "r²SCAN", "program": "dft", "energy_above_hull_meV_per_atom": 190, "magnetic_order": "antiferromagnetic"}, "notes_on_the_results": {"notes": ["They are fitted to E = −Σ J e·e over pairs of unit vectors, so a positive J favours parallel spins. There are 11 couplings, out to 7.0 Å, which take in those of longer bonds. Of the couplings, 3 are too small to tell from none, and taken as none. The fit has no separate term for one bond within that reach, at 6.32 Å, so its coupling is either missing or taken in by others. The fit misses the energies by 0.36 meV per spin, where those energies span 97 meV per spin.", "All of one atom's couplings add up to: Fe +82.7 meV. In such a sum each counts as positive where it favours this order. In the model, parallel spins lie 96 meV per spin above this order, with the structure held.", "In the model this order is stable against every small turn, so no spiral, canting or other order lies lower.", "The remaining notes are on the crystal's structure and ground state.", "The crystal's relaxation moved far from the starting structure.", "Without a U, the gap in r²SCAN of a compound with moments on an open d shell can be several times too narrow."]}, "run_times": {"this_property": ["r²SCAN single point, 20 runs (spin-polarised): from 9 s (16 atoms, 72 k-points) to 32 s (32 atoms, 36 k-points) on 16 vCPUs, summing to 6.6 min.", "r²SCAN single point (16 atoms, 72 k-points, spin-polarised): 68 s on 4 vCPUs (Intel Xeon).", "UppASD, classical Heisenberg Monte Carlo temperature scan with the model's ground state and spin waves (4 spins and 32 couplings per cell, supercells of some thousands of spins): 17 s on 16 vCPUs (AMD EPYC).", "Together these used 1.9 vCPU-hours."]}}